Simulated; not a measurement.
{"formula": "Li3FeIn2O6", "space_group": "C2/m", "property": "effective masses", "method": {"name": "r²SCAN+U without spin–orbit coupling or phonons, as the bare bands' conductivity masses, averaged over each edge's carriers at 300 K", "program": "The DFT code and BoltzTraP2 26.3.1"}, "notes": ["A carrier's mass is the harmonic mean over directions.", "The distance to the next band is the least at one k-point, among the states within 0.1 eV of the edge.", "The masses are averaged over magnetic domains.", "Spin–orbit coupling on its heavy atoms can change the masses markedly.", "The moments are held in their order, which a real crystal may have lost at 300 K. Another order, even of nearly the same energy, can halve or double a heavy mass.", "Values are capped at 50 mₑ. A heavier mass is only rough, and the interpolation's noise can make it far too light.", "These masses can depend strongly on the U, and with the same U two codes differed by a quarter in one of our tests. Real carriers in such a crystal may hop as small polarons, which are left out.", "The remaining notes are on the crystal's structure and ground state.", "In our tests on oxides, the gap in r²SCAN with a U missed measured ones by 0.5 eV on average, and was about as often too wide as too narrow.", "r²SCAN+U can choose the wrong magnetic order, or give one to a crystal that really has none."], "caution": "Some of these results are doubtful; see the notes after them.", "structure": {"cell": {"a": 5.367, "b": 9.381, "c": 5.222, "beta": 109.07}, "sites": [["Li", "2a", 0, 0, 0], ["Li", "4g", 0, 0.3521, 0], ["Fe", "2d", 0, 0.5, 0.5], ["In", "4h", 0, 0.1676, 0.5], ["O", "4i", 0.257, 0, 0.7354], ["O", "8j", 0.2324, 0.3427, 0.7346]], "relaxed_in": "r²SCAN+U (U = 2.5 eV on Fe)", "starting_structure": "a calculated one, made by putting other elements into a structure from the Materials Project or the Crystallography Open Database and relaxing it with the learned potential PET-OMat"}, "values": {"electron_mass_mₑ": 5.6, "electron_masses_by_direction_mₑ": {"along b": 3.0, "along a": 5.3, "normal to the ab plane": "over 50"}, "electron_density_of_states_mass_mₑ": 7.2, "effective_density_of_conduction_states_at_300_K_per_cm3": 4.9e+20, "distance_to_the_next_conduction_band_of_its_spin_eV": 0.02, "hole_mass_mₑ": 4.2, "hole_masses_by_direction_mₑ": {"along b": 3.0, "at 14° from the normal to the ab plane": 3.4, "at 14° from a": 13}, "hole_density_of_states_mass_mₑ": 5.6, "effective_density_of_valence_states_at_300_K_per_cm3": 3.3e+20, "distance_to_the_next_valence_band_of_its_spin_eV": 0.04}, "ground_state": {"method": "r²SCAN+U", "program": "dft", "energy_above_hull_meV_per_atom": 38, "magnetic_order": "antiferromagnetic"}, "notes_on_the_results": {"notes": ["Electrons: 3.00 mₑ along b, 5.28 along a and 100 normal to the ab plane, with a harmonic mean of 5.63. Their density-of-states mass, with all bands and valleys, is 7.22 mₑ. At the edge's own wavevector, the next band of its spin lies 0.13 eV higher. Among the states within 0.1 eV of the edge, that vertical distance falls to about 0.02 eV.", "The magnetic cell is twice as large as the crystal's primitive cell. That folds the bands, so the next band can be the same one, brought from another wavevector."], "on_the_method": {"known_error": "We have no test on magnets or on bands as narrow as its electrons' and holes', whose masses depend strongly on the functional and the U, and whose real carriers often hop as small polarons."}}, "run_times": {"this_property": ["r²SCAN+U single point with band energies, 5 runs (24 atoms, 144 k-points, spin-polarised): from 53 s (bands at 114 k-points) to 2.5 min (bands at 320 k-points) on 16 vCPUs (Intel Xeon), summing to 7.5 min.", "BoltzTraP2, band interpolation and Boltzmann transport (24 atoms, 10 bands, 504 irreducible k-points): 10 s on 4 vCPUs (Intel Xeon).", "Together these used 2.0 vCPU-hours."]}}